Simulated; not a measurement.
{"formula": "Au7Ge", "space_group": "Fm-3m", "property": "optical response and colour of a metal", "method": {"name": "r²SCAN", "program": "dft", "known_error": "In our tests on 21 metals, its reflectance near 633 nm missed the measured one by 4 percentage points in the median, but by 19 to 28 in copper, TiN and AuAl₂, and in an earlier test by 38 in VN."}, "notes": ["The spectrum is that of independent particles, without local fields or spin–orbit coupling. The free electrons' damping isn't calculated, but taken as 0.1 eV. The transitions between bands are smeared by 0.1 eV, and their lifetimes, which would smooth peaks and dips, are left out.", "A reflectance is a flat surface's at normal incidence, and the colour is that of its mirror reflection in daylight. They and ε are means over polarisations. The film is free-standing and has that mean ε, and the sunlight is AM1.5G. The sphere is far smaller than the wavelength, and a value for a range is a mean over photon energy.", "r²SCAN puts the filled d bands of Au too high, so any transitions from them begin too low, in a true metal by some tenths of an eV.", "The lowest plasmon is taken as the first energy at which ε₁ rises through zero with an ε₂ under 2, or under 5 if that zero is sharp."], "values": {"unscreened_plasma_energy_of_free_electrons_eV": 5.49, "lowest_plasmon_eV": null, "interband_onset_eV": null, "reflectance_percent": {"450 nm": 53, "550 nm": 66, "633 nm": 79, "650 nm": 81}, "permittivity_at_633_nm": {"ε1": -15, "ε2": 8.4}, "interband_ε2": {"0.5 eV": 182, "0.75 eV": 119, "1 eV": 62, "1.25 eV": 33, "1.5 eV": 20, "2 eV": 8.0, "3 eV": 9.6, "5 eV": 5.1}, "plasmonic_quality_−ε1/ε2_at_633_nm": 1.7, "colour_CIELAB": {"L*": 85, "a*": 5, "b*": 13, "C*": 14}, "sunlight_absorbed_by_an_opaque_piece_percent": 25, "daylight_through_a_10_nm_film_percent": 38, "absorption_of_a_small_sphere_in_water_um2_per_um3": {"400 to 700 nm": 23, "700 to 1350 nm": 2.0}, "mean_interband_ε2_from_800_to_2500_nm": 76}, "structure": {"cell": {"a": 8.267}, "sites": [["Au", "4a", 0, 0, 0], ["Au", "24d", 0, 0.25, 0.25], ["Ge", "4b", 0.5, 0.5, 0.5]], "relaxed_in": "r²SCAN", "starting_structure": "a calculated one from the Alexandria database"}, "ground_state": {"method": "r²SCAN", "program": "dft", "energy_above_hull_meV_per_atom": 82, "magnetic_order": "none"}, "notes_on_the_results": {"notes": ["The mean ε₁ first rises through zero at 5.93 eV, but with an ε₂ of 4.8 that is too damped to count as a plasmon. With such a loss a zero counts only if its width is under a fifth of its energy, and this one's width is more than that energy. The mean ε has no plasmon up to 22 eV.", "Up to 8 eV, the mean ε₂ of the transitions between bands has local peaks of 184 at 0.5 eV and 10 at 2.7 eV. It is already over 1 at 0.3 eV, the lowest energy that is looked at, so no onset is given.", "The absorption of a small sphere of it in water has no strong, clear peak between 0.5 and 5 eV, but rises to 79 μm² per μm³ by 5 eV. The sphere's plasmon needs ε₁ near −3.5 and a small ε₂."]}, "run_times": {"this_property": ["r²SCAN single point with independent-particle optics (8 atoms, 432 k-points, 117 bands, k·p interpolation between the k-points): 31 s on 4 vCPUs (AMD EPYC)."]}}